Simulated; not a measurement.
{"formula": "CeZn3", "space_group": "Pnma", "property": "dilute substitutional solute", "of": {"solute": "Mn"}, "method": {"name": "r²SCAN supercell, relaxed in a fixed cell and corrected for its strain", "program": "dft", "known_error": "In pure non-magnetic metals, plain r²SCAN missed 22 measured heats of solution by 0.13 eV on average and up to 0.5, 32 changes of volume by 0.6 Å³ and up to 3.8, with transition metals' the worst, and 18 bindings with a vacancy by 0.07 eV and up to 0.2, and all three heats at saturation were 0.3 to 0.7 eV too high; no compound was checked; no magnet was checked in this functional."}, "notes": ["One atom of Mn took the place of one of Zn or Ce in an antiferromagnetic supercell of 64 atoms that repeats every 11.2 Å, and the atoms were relaxed in the fixed cell. Each of three unlike sites was calculated.", "An element's sites are numbered in the order in which the structure lists them.", "The remaining notes are on the crystal's structure and ground state.", "r²SCAN leaves the 4f electron of trivalent Ce at the Fermi level, which can make an insulator a metal. A partly filled 4f shell has several states in r²SCAN, and a calculation can end in one that is up to 0.1 eV per atom above the lowest.", "r²SCAN can give a metal moments that are too large, or that the real one lacks, and can choose the wrong order."], "values": {"heat_of_solution_from_its_element_eV": null, "heat_of_solution_at_saturation_eV": null, "change_of_volume_Å3_per_solute_atom": null}, "structure": {"cell": {"a": 6.559, "b": 4.57, "c": 10.289}, "sites": [["Ce", "4c", 0.2417, 0.25, 0.1516], ["Zn", "4c", 0.0704, 0.25, 0.8627], ["Zn", "4c", 0.2592, 0.25, 0.4531], ["Zn", "4c", 0.4498, 0.25, 0.8773]], "relaxed_in": "r²SCAN", "starting_structure": "a calculated one from the Materials Project"}, "ground_state": {"method": "r²SCAN", "program": "dft", "energy_above_hull_meV_per_atom": 6, "magnetic_order": "antiferromagnetic"}, "notes_on_the_results": {"notes": ["With the Mn on Zn1, which might be the cheapest site, the cell gave no energy. The calculation didn't finish. So the numbers below are only as calculated, and none counts as a value.", "Its heat of solution on Zn2 is 0.27 eV, counted from antiferromagnetic δ-Mn (space group Im-3m, lower in r²SCAN than its usual form). That is for the growth of the host that favours the solute most, with a chemical potential, counted from the element at 0 K, of −0.30 eV for Zn, in equilibrium with solid CeZn₂ from the Materials Project and solid CeZn₄ (structure by analogy). The heat would be 0.33 eV on Zn3 and 1.28 eV on Ce, in the growth that favours each. None of the compounds of Mn that were calculated would form first in that growth, so the heat at saturation is the same. The higher the heat at saturation, the less dissolves.", "With the Mn on Zn2, relaxing moves the nearest atoms: 6 Zn by 0.02 Å outwards on average; 3 Ce by 0.03 Å inwards. The Mn ends 0.04 Å off the site, and as nearest neighbours has 6 Zn at 2.72 to 2.84 Å and 3 Ce at 3.03 to 3.08 Å. By the cell's stress and the host's bulk modulus, each atom of Mn would swell the crystal by 1.2 Å³, or 6% of a mean atom's volume. The Mn has a moment of 3.91 μB. A real solute's may fluctuate or be screened, which this calculation can't show, and its size and heat depend on it. The cell has a net moment of 3.22 μB, along the solute's.", "On Zn3 the Mn would change the volume by +1.5 Å³, has a moment of 3.91 μB, and has 5 Zn at 2.57 to 2.77 Å and 1 Ce at 3.07 Å. On Ce it would change the volume by −13.7 Å³, has a moment of 4.22 μB, and has 15 Zn at 2.76 to 3.98 Å and 2 Ce at 3.63 to 3.95 Å.", "No site between the atoms was calculated. Each cell that gave an energy was relaxed again after the Mn had been pushed 0.3 Å off its place, so that no symmetry could hold it. That gained no more than 0.02 eV. A lower form may still have been missed. Zero-point motion and the entropy of vibrations are left out."]}, "run_times": {"this_property": ["Choice of a supercell: 3 s on 16 vCPUs (AMD EPYC).", "r²SCAN single point, 11 runs (spin-polarised): from 88 s (32 atoms, 250 k-points) to 8.3 min (64 atoms, 16 k-points) on 16 vCPUs, summing to 53 min.", "r²SCAN single point, 6 runs (64 atoms, 5×5×5 k-mesh, spin-polarised): 14 to 34 min each on 32 vCPUs, summing to 2.4 h.", "r²SCAN relaxation in a fixed cell, 13 runs (64 atoms, 16 k-points, spin-polarised): from 3.7 min (4 steps) to 14 min (6 steps) on 16 vCPUs, summing to 1.7 h.", "r²SCAN single point, unfinished (64 atoms, 5×5×5 k-mesh, spin-polarised): 5.0 h on 32 vCPUs (Intel Xeon).", "Together these used 277 vCPU-hours.", "Its runs, timed or not, include those on the perfect crystal, but not any shared ones behind its elements' energies and its competing phases."]}}